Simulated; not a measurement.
{"formula": "BaRh2Ge2", "space_group": "I4/mmm", "property": "surface energy and work function", "of": {"face": "(1 0 3)", "termination": "Rh, with Ge at 0.57 Å beneath it as cut"}, "method": {"name": "r²SCAN on a slab", "program": "dft", "known_error": "In our r²SCAN tests, work functions were 0.2 eV too low on average and up to 0.7 (37 faces of 16 crystals), and five elements' mean surface energies within 21% of measurement; compounds' are untested."}, "notes": ["Those differ slightly, which adds to the error of any difference between the runs, and can by itself fail a check.", "The surface stress is rough: in our test on one face of a metal, it went from 0.8 to 1.9 N/m with the mesh and the thickness.", "The slab is bare and stoichiometric. A learned potential (PET-OMat) chose its cut and starting positions, from which r²SCAN relaxed it. A reconstruction may have been missed, and no other thickness was tried."], "caution": "The crystal's structure or ground state is in some doubt; see the notes after the results.", "values": {"surface_energy_J_per_m2": 1.03, "work_function_eV": 3.51, "tensile_surface_stress_averaged_over_directions_N_per_m": 0.0, "outer_atoms_move_out_from_slab_middle_A": {"Rh": -0.51}}, "structure": {"cell": {"a": 4.186, "c": 12.213}, "sites": [["Ba", "2a", 0, 0, 0], ["Rh", "4d", 0, 0.5, 0.25], ["Ge", "4e", 0, 0, 0.3513]], "relaxed_in": "r²SCAN", "starting_structure": "a calculated one from the Materials Project", "slab": {"atoms": 25, "thickness_A": 14.6, "surface_cell": {"a": 4.19, "b": 9.01, "gamma": 103.4}}}, "ground_state": {"method": "r²SCAN", "program": "dft", "energy_above_hull_meV_per_atom": 0, "magnetic_order": "none"}, "notes_on_the_results": {"notes": ["The cut breaks 16.4 Ba–Rh (3.70 Å), 10.9 Ba–Ge (3.47 Å), 5.5 Rh–Ge (2.43 Å), 5.5 Rh–Rh (2.96 Å) and 2.7 Ba–Ba (4.19 Å) bonds per nm², for the two new faces together.", "The remaining notes are on the crystal's structure and ground state.", "Learned potentials relaxed some other structures of this formula and put them higher, and DFT didn't calculate them, so one may still be lower."]}, "run_times": {"this_property": ["The learned potential PET-OMat, first guess at the structure, which DFT may not use (5 atoms): 10 s on 4 vCPUs (AMD EPYC).", "The learned potential PET-OMat, screening and relaxations of candidate slabs, 3 runs (at most 112 atoms): from 34 s (1 face) to 1.8 min (12 faces) on 16 vCPUs, summing to 3.0 min.", "r²SCAN relaxation in a fixed cell, 4 runs (cell with vacuum): from 38 s (20 atoms, 81 k-points, 5 steps) to 1.7 min (40 atoms, 30 k-points, 5 steps) on 16 vCPUs (AMD EPYC), summing to 4.0 min.", "r²SCAN single point (30 atoms, 100 k-points, cell with vacuum): 95 s on 16 vCPUs (AMD EPYC).", "r²SCAN single point, 5 runs: from 32 s (10 atoms, 1,100 k-points) to 1.7 min (40 atoms, 56 k-points, cell with vacuum) on 16 vCPUs (AMD EPYC), summing to 4.4 min.", "r²SCAN single point, 2 runs (5 atoms): 80 s (1,794 k-points) and 85 s (1,768 k-points) on 4 vCPUs (AMD EPYC).", "Together these used 3.7 vCPU-hours.", "These runs were for 4 cuts of its faces together."]}}